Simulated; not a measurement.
{"formula": "Ta2Pt9Ag", "space_group": "P4/mmm", "property": "Bader charges", "method": {"name": "r²SCAN, with Bader's analysis of the density", "program": "our DFT code", "known_error": "In our tests on over 100 crystals, our DFT code's and VASP's mean charges of an element differed by 0.01 e in the median, and by about 0.3 e at most, in perchlorates, where our DFT code's match a calculation with all the electrons."}, "notes": ["Sites are numbered by element in the order of the structure's list, and are given only where an element's atoms differ by 0.05 e or more.", "A Bader charge is not an oxidation state: in a salt it's usually smaller, and in an alloy it also counts how the atoms share the space.", "Our own script averages the atoms' charges, and gives any maximum of the density on a bond between two like atoms of a non-metal or metalloid to those atoms.", "Electrons between the atoms, as in an electride, count as an atom's unless the density has a maximum there.", "The values leave out spin–orbit coupling."], "structure": {"cell": {"a": 3.984, "c": 11.829}, "sites": [["Ta", "2g", 0, 0, 0.3252], ["Pt", "1c", 0.5, 0.5, 0], ["Pt", "2e", 0, 0.5, 0.5], ["Pt", "2h", 0.5, 0.5, 0.3374], ["Pt", "4i", 0, 0.5, 0.1742], ["Ag", "1a", 0, 0, 0]], "relaxed_in": "r²SCAN", "starting_structure": "a calculated one from the Alexandria database"}, "values": {"mean_charges_e": {"Ta": 1.87, "Pt": -0.45, "Ag": 0.26}, "charges_of_unlike_sites_e": {"Pt1": -0.21, "Pt2": -0.56, "Pt3": -0.53, "Pt4": -0.4}, "mean_basin_volumes_Å3": {"Ta": 11.6, "Pt": 16.7, "Ag": 14.1}}, "ground_state": {"method": "r²SCAN", "program": "our DFT code", "energy_above_hull_meV_per_atom": 0, "magnetic_order": "none"}, "run_times": {"this_property": ["Our DFT code, r²SCAN single point with Bader charges (12 atoms, 486 k-points): 37 s on 4 vCPUs (AMD EPYC)."]}}